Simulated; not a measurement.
{"formula": "C5H11MnNO6", "space_group": "Cc", "property": "magnetocrystalline anisotropy and orbital moments", "method": {"name": "r²SCAN with spin–orbit coupling, in the projected form, by second variation, without the spins' canting", "program": "dft", "known_error": "On insulators with first-row d³ or high-spin d⁵ ions in our tests, it missed the measured anisotropy by up to 0.35 meV per magnetic atom. On eight of those in the DFT code, second variation missed by up to 0.13 meV, which was half of that crystal's measured value, and gave the wrong sign for one with a tiny anisotropy. r²SCAN has no unique form for spins that can tilt. On 60 random magnets with small cells, in the DFT code but with older PAW data and coarser k-meshes, the spin–orbit part in its multicollinear form, which we trust less, differed from the projected form's by a median of 21%, and had the other sign for 6."}, "notes": ["Spin–orbit coupling is added to the collinear state by second variation. In r²SCAN the spin moments within atomic spheres are Mn ±4.24 μB. This calculation leaves out the U, so its moments and gap differ from the ground state's. Without spin–orbit coupling, and on a rough k-mesh, the gap is about 3.1 eV.", "The anisotropy is for 0 K, and includes the dipolar energy.", "The remaining notes are on the crystal's structure and ground state.", "In our tests on oxides of divalent Mn or Ni, the gap in r²SCAN with a U was mostly too narrow, by up to 1.8 eV.", "r²SCAN+U+rVV10 can choose the wrong magnetic order, or give one to a crystal that really has none."], "caution": "Some of these results are doubtful; see the notes after them.", "values": {"anisotropy_constant_MJ_per_m3": 0.0015, "anisotropy_energy_meV_per_magnetic_atom": 0.002, "easy_axis": "[0.66 0 1]", "hard_axis": "b", "direction_is_clear_of_the_known_error": false}, "structure": {"cell": {"a": 14.338, "b": 8.313, "c": 8.728, "beta": 121.8}, "sites": [["N", "4a", 0.0039, 0.1976, 0.0073], ["H", "4a", 0.0116, 0.3926, 0.8612], ["H", "4a", 0.0631, 0.2072, 0.8339], ["H", "4a", 0.0535, 0.336, 0.5186], ["H", "4a", 0.114, 0.3622, 0.199], ["H", "4a", 0.1129, 0.1676, 0.2863], ["H", "4a", 0.1766, 0.1968, 0.1595], ["H", "4a", 0.2701, 0.0425, 1.0295], ["H", "4a", 0.2964, 0.4369, 0.4468], ["H", "4a", 0.4179, 0.2626, 0.2275], ["H", "4a", 0.4418, 0.2531, 0.5212], ["H", "4a", 0.4914, 0.4265, 0.49], ["Mn", "4a", 0.3025, 0.2514, 0.7679], ["C", "4a", 0.0544, 0.2031, 0.5201], ["C", "4a", 0.1094, 0.2331, 0.1755], ["C", "4a", 0.2655, 0.4752, 0.005], ["C", "4a", 0.3298, 0.0281, 0.514], ["C", "4a", 0.4984, 0.2368, 0.3451], ["O", "4a", 0.1448, 0.1317, 0.6037], ["O", "4a", 0.2515, 0.3331, 0.948], ["O", "4a", 0.2467, 0.4752, 0.622], ["O", "4a", 0.3572, 0.1644, 0.5899], ["O", "4a", 0.3663, 0.03, 0.9237], ["O", "4a", 0.4629, 0.3682, 0.9358]], "relaxed_in": "r²SCAN+U+rVV10 (U = 1.7 eV on Mn)", "starting_structure": "a measured one from the Crystallography Open Database"}, "ground_state": {"method": "r²SCAN+U+rVV10", "program": "dft", "energy_above_hull_meV_per_atom": 120, "magnetic_order": "antiferromagnetic"}, "notes_on_the_results": {"notes": ["In the calculated order, spins are opposed in all of the Mn–Mn pairs at 6.01 Å and in all at 6.04 Å. The real crystal's pattern can be another.", "The easiest direction comes out as [0.66 0 1]. Spins along [−0.48 0 1] cost 0.0020 meV per magnetic atom more, and along b, the hardest, 0.0033. The barrier between the first two is K = 0.0015 MJ/m³. K is less than semilocal functionals usually miss by in an insulator, so which direction is easier isn't settled.", "In meV per magnetic atom, the energy along [−0.48 0 1] less that along [0.66 0 1] is made of +0.0039 from spin–orbit coupling in second variation and −0.0018 from the dipolar fields between the atoms (without a sample's shape). Half the change in each element's spin–orbit energy is N +0.0000, H +0.0000, Mn +0.0003, C +0.0000, O +0.0035. That splits what two elements cause together equally between them, and would add up to the first part if second order were exact.", "Orbital moments projected on orthogonalised (Löwdin) atomic orbitals are all under 0.002 μB.", "The dipolar part is summed over the spin density of the run without spin–orbit coupling. It leaves out each atom's field on itself, taking an atom to be all the points that lie nearest to it. With touching spheres as the atoms, it would be −0.0009 meV per magnetic atom, in place of −0.0018.", "In its projected form, r²SCAN sees the spin density only along the direction that is being tested, so a tilt of the spins away from that direction has no exchange field. Symmetry lets the spins cant when they lie along some of these directions. The projected form leaves out the energy of that canting, which can exceed the whole anisotropy, and reverse its sign. Second variation in the multicollinear form, which includes canting but can also give an ion a false anisotropy, above all one of spin ½, would make the whole energy along [−0.48 0 1] less that along [0.66 0 1] −0.0017 meV per magnetic atom, in place of +0.0020, and [−0.06 0 1] the easiest direction.", "The finest k-mesh has 216 points, with a smearing of 0.05 eV. The directions are compared by their free energies at that smearing. The PAW data and the cutoff, of 594 eV, are the defaults of the DFT code.", "The remaining notes are on the crystal's structure and ground state.", "In rougher runs, whose k-points may differ, another magnetic order has nearly the lowest one's energy, and a gap in r²SCAN+U+rVV10 that is about 0.4 eV narrower."]}, "run_times": {"this_property": ["r²SCAN single point (48 atoms, 3×3×3 k-mesh, spin-polarised): 75 s on 8 vCPUs (Intel Xeon).", "NumPy and SciPy, dipolar sum over the spin density: 67 s on 8 vCPUs (Intel Xeon).", "r²SCAN single point with force-theorem magnetic anisotropy, continued from the converged state, 2 runs (48 atoms, 3×3×3 k-mesh, 6×6×6 k-mesh for the non-self-consistent bands, spin-polarised): 9.2 to 10 min each on 8 vCPUs (Intel Xeon).", "Together these used 2.9 vCPU-hours."]}}